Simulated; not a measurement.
{"formula": "Sr8Ni", "space_group": "Fm-3m", "property": "electric field gradients and quadrupole couplings", "method": {"name": "r²SCAN", "program": "dft", "known_error": "In our tests on 74 crystals, none a known magnet or with a U, 83 quadrupole couplings lay typically 10% from the measured ones, but small ones can be far off, and in four salts with nearly degenerate d orbitals Fe's Mössbauer splittings were mostly 1.6 to 3 times too large."}, "notes": ["The gradients are for atoms at rest. Vzz is the tensor's principal value of largest size. A coupling is the size of eQVzz/h, for the isotope's tabulated quadrupole moment Q (Stone, IAEA, INDC(NDS)-0833, 2021). A site's number counts its element's sites in the structure's order.", "The remaining notes are on the crystal's structure and ground state.", "r²SCAN can give a metal moments that are too large, or that the real one lacks, and can choose the wrong order."], "caution": "Some of these results are doubtful; see the notes after them.", "structure": {"cell": {"a": 12.17}, "sites": [["Sr", "8c", 0.25, 0.25, 0.25], ["Sr", "24e", 0.2431, 0, 0], ["Ni", "4a", 0, 0, 0]], "relaxed_in": "r²SCAN", "starting_structure": "a guess, made by putting other elements into another crystal's structure, and relaxing or resizing it with learned potentials"}, "values": {"sites": {"Sr1": {"Vzz_1e21_V_per_m2": 0.0}, "Sr2": {"Vzz_1e21_V_per_m2": -2.54, "asymmetry": 0.0, "Vzz_axis": "along ⟨100⟩ (towards a neighbouring Ni)", "isotope": "87Sr", "quadrupole_coupling_size_MHz": 18.7, "highest_NQR_line_MHz": 3.12}, "Ni": {"Vzz_1e21_V_per_m2": 0.0}}}, "ground_state": {"method": "r²SCAN", "program": "dft", "energy_above_hull_meV_per_atom": 12, "magnetic_order": "ferromagnetic", "kind_of_order_is_decided_in_this_method": false}, "notes_on_the_results": {"notes": ["The run for the nuclei lost most of the crystal's weak moments, so its values aren't those of the magnetic state.", "The remaining notes are on the crystal's structure and ground state.", "The magnetic order is undecided, since a rougher run with opposed spins, which are slight within the atomic spheres, ended near or below parallel spins and wasn't followed up."]}, "run_times": {"this_property": ["r²SCAN single point with electric field gradients, 2 runs (9 atoms, spin-polarised): 43 s (432 k-points) and 97 s (1,024 k-points) on 16 vCPUs (AMD EPYC)."]}}